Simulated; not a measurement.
{"formula": "La2NiIr4P3", "space_group": "P-4m2", "property": "Bader charges", "method": {"name": "r²SCAN, with Bader's analysis of the density", "program": "our DFT code", "known_error": "In our tests on over 100 crystals, our DFT code's and VASP's mean charges of an element differed by 0.01 e in the median, and by about 0.3 e at most, in perchlorates, where our DFT code's match a calculation with all the electrons."}, "notes": ["Sites are numbered by element in the order of the structure's list, and are given only where an element's atoms differ by 0.05 e or more.", "A Bader charge is not an oxidation state: in a salt it's usually smaller, and in an alloy it also counts how the atoms share the space.", "Our own script averages the atoms' charges, and gives any maximum of the density on a bond between two like atoms of a non-metal or metalloid to those atoms.", "Electrons between the atoms, as in an electride, count as an atom's unless the density has a maximum there.", "The values leave out spin–orbit coupling."], "caution": "The crystal's structure or ground state is in some doubt; see the notes after the results.", "values": {"mean_charges_e": {"La": 1.6, "Ni": 0.11, "Ir": -0.63, "P": -0.26}, "charges_of_unlike_sites_e": {"Ir1": -0.45, "Ir2": -0.45, "Ir3": -0.82, "P1": -0.32, "P2": -0.23}, "mean_basin_volumes_Å3": {"La": 18.8, "Ni": 11.4, "Ir": 19.1, "P": 14.5}}, "structure": {"cell": {"a": 4.145, "c": 9.822}, "sites": [["La", "2g", 0, 0.5, 0.2412], ["Ni", "1a", 0, 0, 0], ["Ir", "1c", 0.5, 0.5, 0.5], ["Ir", "1d", 0, 0, 0.5], ["Ir", "2g", 0, 0.5, 0.8742], ["P", "1b", 0.5, 0.5, 0], ["P", "2g", 0, 0.5, 0.6373]], "relaxed_in": "r²SCAN", "starting_structure": "a calculated one from the Alexandria database"}, "ground_state": {"method": "r²SCAN", "program": "our DFT code", "energy_above_hull_meV_per_atom": 52, "magnetic_order": "ferromagnetic", "kind_of_order_is_decided_in_this_method": false}, "notes_on_the_results": {"notes": ["The remaining notes are on the crystal's structure and ground state.", "The magnetic order is undecided, since the lowest states are too close to rank with confidence. DFT often gives a metal weak moments that the real one lacks, so this one's may not be real."]}, "run_times": {"this_property": ["Our DFT code, r²SCAN single point with Bader charges (10 atoms, 576 k-points, spin-polarised): 39 s on 16 vCPUs (AMD EPYC)."]}}